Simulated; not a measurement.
{"formula": "NaTlRuCl6", "space_group": "C2", "property": "Mössbauer parameters", "of": {"nucleus": "99Ru"}, "method": {"name": "r²SCAN+rVV10", "program": "dft", "known_error": "In our tests its isomer shifts missed 11 measured ones by 0.06 mm/s on average, of a range of 1.9."}, "notes": ["The parameters are for atoms at rest. Velocities are for the γ ray of 89.4 keV. The coupling is eQVzz, for the excited level's tabulated quadrupole moment Q of +231 mb (Stone, IAEA, INDC(NDS)-0833, 2021).", "The hyperfine field rests on the calculated magnetic order, leaves out its orbital and dipolar parts, which can be as large, and isn't given as a value. In our tests on two oxides, with parallel spins, it was 0.9 and 2.9 times the measured one.", "The isomer shift is against Ru metal, from the density at the nucleus by a straight line that is fitted to the measured shifts of 11 sites. Four of those are complex ions, which we calculated in salts of our own choice. We haven't compared this nucleus's calculated couplings with measured ones.", "Spin–orbit coupling is left out, which can move the gradients at and beside Tl. In our tests it moved some heavy elements' by next to nothing, and Bi's in Bi₂Se₃ by over half.", "The gradients are those of the magnetic state, whose order, uneven filling of the orbitals or slight distortion can give a site a gradient or an asymmetry that the structure's symmetry forbids.", "The gradient at Ru depends on how its open d shell is filled, which spin–orbit coupling, left out here, can change. In our tests on four salts of Fe with nearly degenerate d orbitals, the splittings were mostly 1.6 to 3 times too large.", "The remaining notes are on the crystal's structure and ground state.", "Without a U, the gap in r²SCAN+rVV10 of a compound with moments on an open d shell can be several times too narrow.", "The magnetic orders were compared without spin–orbit coupling, which is strong on Ru, and can change which is lowest.", "r²SCAN+rVV10 can choose the wrong magnetic order, or give one to a crystal that really has none."], "caution": "The crystal's structure or ground state is in some doubt; see the notes after the results.", "structure": {"cell": {"a": 14.111, "b": 10.64, "c": 7.061, "beta": 115.31}, "sites": [["Na", "4c", 0.2303, 0, 0.1631], ["Tl", "2a", 0, 0.356, 0], ["Tl", "2b", 0, 0.7334, 0.5], ["Ru", "4c", 0.2402, 0.6348, 0.2906], ["Cl", "4c", 0.1193, 0.5963, 0.938], ["Cl", "4c", 0.1376, 0.5106, 0.409], ["Cl", "4c", 0.1392, 0.8081, 0.2804], ["Cl", "4c", 0.1429, 0.1633, 0.3614], ["Cl", "4c", 0.1603, 0.2636, 0.8244], ["Cl", "4c", 0.1648, 0.9619, 0.7349]], "relaxed_in": "r²SCAN+rVV10", "starting_structure": "a calculated one from the Alexandria database"}, "values": {"sites": {"Ru": {"isomer_shift_mm_per_s": -0.4, "quadrupole_coupling_mm_per_s": 1.51, "Vzz_1e21_V_per_m2": 19.5, "asymmetry": 0.36, "Vzz_axis": "at 27° to its shortest bond (to Cl)", "contact_hyperfine_field_T": null}}}, "ground_state": {"method": "r²SCAN+rVV10", "program": "dft", "energy_above_hull_meV_per_atom": 60, "magnetic_order": "antiferromagnetic"}, "notes_on_the_results": {"notes": ["At Ru the calculation gives a contact hyperfine field of size 32.5 T.", "By Löwdin's projections, Ru's d orbitals hold 6.55 electrons, and dxy + dx²−y² − (dxz + dyz)/2 − dz² is +0.58, with z along the axis of Vzz. These counts move charge from anions to cations, so they compare only between sites with like neighbours, and to about 0.03 electron. A positive imbalance makes Vzz more positive, but uneven p orbitals, which aren't counted, often outweigh it.", "The remaining notes are on the crystal's structure and ground state.", "The crystal's relaxation began in space group P312 with 9 atoms in the primitive cell, and didn't keep that symmetry.", "The ground state's band edges weren't searched for again with spin–orbit coupling, so its gap with that may be too wide."]}, "run_times": {"this_property": ["r²SCAN+rVV10 single point with electric field gradients (36 atoms, 48 k-points, spin-polarised): 3.1 min on 16 vCPUs (Intel Xeon).", "r²SCAN+rVV10 single point (36 atoms, 48 k-points, spin-polarised): 3.0 min on 16 vCPUs (Intel Xeon).", "Together these used 98 vCPU-minutes."]}}